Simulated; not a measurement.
{"formula": "Rb2AgPbBr5", "space_group": "Cmc2_1", "property": "relaxed structure and formation energy", "method": {"name": "r²SCAN+rVV10", "program": "dft"}, "notes": ["A learned potential took the relaxation's first steps, and DFT finished it. No distortion of lower symmetry was looked for, except any that an order of spins or orbitals brings, so the crystal may be unstable against one.", "The values with spin–orbit coupling rest on a further run, with no atom moved. All the others leave it out. In our tests on four compounds of Pb, formation energies lay 0.12 eV per atom below measured enthalpies on average without the coupling, and 0.03 below with it.", "The hull is built from a list of measured and predicted phases of these elements, in the same method. Most of those were relaxed by a learned potential and then loosely by DFT, which in a few left the potential's cell as it was.", "In our tests the cohesive energies of 22 transition metals missed by 0.4 eV per atom on average, and a compound carries its elements' errors in proportion.", "Without spin–orbit coupling, which lowers free atoms of Tl, Pb, Bi and Po, the cohesive energy is too high.", "A label such as Rb1 counts that element's sites, in the structure's order.", "The formation energy is relative to bcc Rb, fcc Ag, fcc Pb and solid Br₂.", "Our list of phases has no other structure of this formula, so none was compared.", "r²SCAN+rVV10 puts Cu's and Ag's filled d levels too high, so such a compound's gap is typically 1 to 2 eV too narrow, and can close.", "With spin–orbit coupling a gap in r²SCAN+rVV10 is usually too narrow, so it needn't be nearer the real one than the gap without."], "caution": "Some of these results are doubtful; see the notes after them.", "values": {"formation_energy_eV_per_atom": -1.348, "energy_above_hull_meV_per_atom": 5, "cohesive_energy_eV_per_atom": 3.05, "band_gap_eV": 2.81, "gap_is_direct": true, "least_direct_gap_eV": 2.81, "density_g_per_cm3": 4.91, "volume_Å3_per_atom": 33.3, "magnetic_order": "none", "formation_energy_with_spin_orbit_eV_per_atom": -1.314, "band_gap_with_spin_orbit_eV": 2.28, "least_direct_gap_with_spin_orbit_eV": 2.28, "dimensions_of_bonding": 3, "is_polar": true, "nearest_neighbours_Å": {"Ag–Br": 2.61, "Pb–Br": 3.01, "Rb–Br": 3.33}, "neighbours": {"Rb1 and Rb2": "8 Br at 3.33 to 3.85 Å", "Ag": "4 Br (1 at 2.61, 2 at 2.67 and 1 at 2.98 Å) [AgBr₄, with angles of 94, 100, 116 and 119°]", "Pb": "6 Br (1 at 3.01 and 5 at 3.05 Å) [PbBr₆ octahedron, angles 84 to 96°]", "Br1": "2 Ag at 2.67 Å (116° apart), 1 Pb at 3.05 Å and 2 Rb at 3.63 and 3.85 Å", "Br2 and Br3": "2 Pb at 3.05 Å (95 to 96° apart) and 3 Rb at 3.44 to 3.62 Å", "Br4": "1 Ag at 2.98 Å, 1 Pb at 3.01 Å (Ag–Br–Pb 171°) and 4 Rb (2 at 3.48 and 2 at 3.50 Å)", "Br5": "1 Ag at 2.61 Å and 4 Rb (2 at 3.33 and 2 at 3.35 Å)"}, "lowest_mixture_of_other_formulas": [{"formula": "Rb2AgBr3", "space_group": "Pnma", "share_of_atoms": 0.5, "formation_energy_eV_per_atom": -1.481, "structure_is_from": "the Materials Project"}, {"formula": "RbPb2Br5", "space_group": "I4/mcm", "share_of_atoms": 0.444, "formation_energy_eV_per_atom": -1.324, "structure_is_from": "the Materials Project"}, {"formula": "AgBr", "space_group": "Fm-3m", "share_of_atoms": 0.056, "formation_energy_eV_per_atom": -0.436, "structure_is_from": "the Materials Project"}], "energy_above_that_mixture_meV_per_atom": 5}, "structure": {"cell": {"a": 4.517, "b": 19.22, "c": 13.809}, "sites": [["Rb", "4a", 0, 0.1112, 0], ["Rb", "4a", 0, 0.1272, 0.3815], ["Ag", "4a", 0, 0.4866, 0.2284], ["Pb", "4a", 0, 0.2048, 0.6827], ["Br", "4a", 0, 0.0494, 0.6388], ["Br", "4a", 0, 0.2886, 0.035], ["Br", "4a", 0, 0.3054, 0.331], ["Br", "4a", 0, 0.3612, 0.6882], ["Br", "4a", 0, 0.4978, 0.9162]], "relaxed_in": "r²SCAN+rVV10", "before_relaxation": {"source": "a calculated one from the Alexandria database", "space_group": "Cmc2_1", "cell": {"a": 4.577, "b": 20.064, "c": 14.379}, "sites": [["Rb", "4a", 0, 0.1085, 0], ["Rb", "4a", 0, 0.1268, 0.371], ["Ag", "4a", 0, 0.459, 0.2377], ["Pb", "4a", 0, 0.2079, 0.6701], ["Br", "4a", 0, 0.0522, 0.6404], ["Br", "4a", 0, 0.2856, 0.0259], ["Br", "4a", 0, 0.3058, 0.3145], ["Br", "4a", 0, 0.3551, 0.6826], ["Br", "4a", 0, 0.4977, 0.9097]]}}, "notes_on_the_results": {"notes": ["The crystal's relaxation moved far from the starting structure.", "Through its 4 Br, Ag shares corners with 2 Ag (Ag–Br–Ag 116°) and 3 Pb. Through its 6 Br, Pb shares edges with 2 Pb, and corners with 3 Ag. That count leaves out Rb.", "No moments survive from a start with parallel spins.", "The band gap is direct, at Γ. The valence bands are as high at the zone-boundary point k = (0, 1, 0), to within 0.01 eV. Here k is in the reciprocal axes of the conventional cell."], "on_the_method": {"known_error": "On compounds with a large volume per atom in our tests, it missed measured formation enthalpies by 0.06 eV per atom and volumes by 1.7% on average. Its competing phases and elements may have used any of our builds. Put on one zero, their energies agreed within 0.13 meV per atom in nine of ten, but about one magnetic run in fifty ended in another state."}}, "run_times": {"relaxation_and_ground_state": ["The learned potential PET-MAD, first guess at the structure, which DFT may not use (18 atoms): 10 s on 4 vCPUs (AMD EPYC).", "r²SCAN+rVV10 single point, 2 runs (18 atoms): 13 s (10 k-points) and 40 s (20 k-points, spin-polarised) on 4 vCPUs (Intel Xeon).", "r²SCAN+rVV10 single point (18 atoms, 80 k-points): 8 s on 16 vCPUs (AMD EPYC).", "r²SCAN+rVV10 relaxation (18 atoms, 20 k-points, 7 steps): 10 s on 16 vCPUs (AMD EPYC).", "r²SCAN+rVV10 single point with band energies, 2 runs (18 atoms, 20 k-points): 16 s (bands at 10 k-points) and 23 s (bands at 54 k-points) on 16 vCPUs (Intel Xeon).", "r²SCAN+rVV10+SOC single point with band energies, 2 runs (18 atoms, 10 k-points): 23 s (bands at 9 k-points) and 32 s (with a search for the band edges over many further k-points) on 16 vCPUs (Intel Xeon).", "Together these used 34 vCPU-minutes."]}}